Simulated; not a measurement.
{"fragment": "I2", "formula": "I2", "face": "γ-TiAl(110)", "about": "Part of a network of reactions for the thermal atomic layer deposition of TiAl on itself. The slab was cut from the crystal at rev-vdW-DF2's lattice (a = 2.808, c = 4.064 Å), and is 8.4 Å thick, with its lowest 57% of atoms held and Al outermost. Its indices are those of the usual four-atom cell, whose a is √2 times that one. In rev-vdW-DF2 it had the lowest surface energy, by only 1 to 3%, of 8 endings of 5 low-index faces that aren't polar, each in its smallest cell, at chemical potentials midway between those of the film's equilibria with its two neighbouring solids. In rev-vdW-DF2's tests of this slab with Cl, CO and an adatom, a finer k-mesh than the energies' moved an energy of adsorption by up to 0.02 eV (1.3%), a wider cell (where the site was the same) by 0.02 eV (1.4%), and more held layers by 0.09 eV (6.0%), where the percentages are of those energies' mean size. The film is taken to be this form of the crystal, though it may grow in another, or be amorphous. The clean slab has no moment in rev-vdW-DF2, but r²SCAN+rVV10 has a magnetic state that is 5 meV an atom lower, which isn't used.", "method": "Plane-wave PAW DFT. rev-vdW-DF2 made the structures and vibrations, from starts that learned potentials proposed, and r²SCAN+rVV10, optB88-vdW and RPBE are single points on those structures. optB88-vdW is close kin to rev-vdW-DF2, so their agreement shows little, and RPBE has no dispersion, so it binds large fragments too weakly. A star marks what is adsorbed. Each fragment is alone in its cell on a clean face, where a film that grows is crowded and rough. Energies are electronic, with no zero-point energy unless they say so. The slab is Al48Ti36, with its lowest 48 atoms held, in a cell of 1.37 nm² by 27.5 Å, with a dipole correction. Its k-mesh is 2×2 shifted for structures and 3×3 for energies, which are extrapolated from a Gaussian smearing of 0.2 eV. Each energy had a search for lower electronic states. rev-vdW-DF2's also tested for a magnet, and the other methods have spin only where it found one. Free molecules and solids were relaxed in rev-vdW-DF2 too, in cells and meshes of their own, and each method has one cutoff for them and the slab. Atoms count as bonded within 1.22 times the sum of their covalent radii plus 0.1 Å, and hollows of different stacking aren't told apart. Wavenumbers are with the slab held still, so by the reduced mass the stretch of a bond to one of its atoms is too low, by up to about half where that atom is much the lighter.", "search": "The learned potential PET-MAD relaxed 40 starts, which were made by docking it at random sites. It then tried 16 changes to the lowest. Another learned potential relaxed 48 more starts. DFT relaxed 4 of the proposed structures.", "known_errors": ["Against 9 binding energies of H, O and small molecules on Ru, Rh and Ir, derived from measurements, the mean absolute error was 0.33 eV (29% of the mean size) in rev-vdW-DF2, 0.49 (43%) in r²SCAN+rVV10, 0.33 (29%) in optB88-vdW and 0.29 (25%) in RPBE. In rev-vdW-DF2, all of them were too strong. RPBE's error is mostly that of NH₃ and two alkanes, which it binds too weakly or not at all. In rev-vdW-DF2, 7 differences between them of over 0.2 eV (0.61 on average) were 25% off, and 100% had the right sign. So rev-vdW-DF2 missed our pass mark (0.2 eV and 25%, with differences under 50% off and 85% right in sign). Trends between faces are barely tested. No measured case had a halogen, a precursor or a large ligand, or was on Mo or a compound.", "A random 75 early fragments were searched again, about three times as hard and from another seed. In rev-vdW-DF2 that found a state over 0.1 eV lower (3% of a mean formation energy) in 6 of them, by at most 0.8 eV. The larger ones among them had had about 50 to 65 starts on PET-MAD, where later ones have 112."], "first_starts_that_became_something_else_on_PET-MAD": {"2 I*": 31}, "adsorption_energy_eV": {"reaction": "I2(g) → I2*", "rev-vdW-DF2": -1.29, "r²SCAN+rVV10": -1.33, "optB88-vdW": -1.34, "RPBE": -0.9, "range": "0.44 eV, 36% of their mean size (0.05 eV without RPBE)", "signs": "agree"}, "formation_energy_eV": {"reaction": "2 HI(g) → I2* + H2(g)", "rev-vdW-DF2": -1.27, "r²SCAN+rVV10": -1.23, "optB88-vdW": -1.38, "RPBE": -0.83, "range": "0.55 eV, 47% of their mean size (0.15 eV without RPBE)", "signs": "agree"}, "desorption": {"about": "Whole, by detailed balance with an ideal gas, assuming that every collision sticks with no barrier, on 15 sites a nm². It may react sooner. The adsorbate's atoms vibrate harmonically on a rigid slab, with imaginary modes and those under 50 cm⁻¹ raised to that, which understates the entropy of what is loosely bound.", "°C": [200, 300, 400], "rev-vdW-DF2_zero_point_change_on_adsorbing_eV": 0.01, "free_energy_of_adsorption_at_10_Pa_eV": {"rev-vdW-DF2": [-0.14, 0.09, 0.32], "r²SCAN+rVV10": [-0.17, 0.06, 0.28], "optB88-vdW": [-0.19, 0.04, 0.27], "RPBE": [0.25, 0.48, 0.71]}, "log10_rate_constant_per_s": {"rev-vdW-DF2": [2.3, 4.5, 6.0], "r²SCAN+rVV10": [1.9, 4.2, 5.8], "optB88-vdW": [1.7, 4.0, 5.6], "RPBE": [6.4, 7.9, 8.9], "range": [4.7, 3.9, 3.3], "range_without_RPBE": [0.6, 0.5, 0.4]}}, "in_rev-vdW-DF2": {"bonded": "I to 2 Al", "bonds_to_the_slab_Å": {"I2–Al(s)": [2.77, 2.78]}, "own_bonds_Å": {"I1–I2": 3.06}, "bader_charge_e": -0.84, "bader_charges_e": {"I1": -0.33, "I2": -0.51}, "work_function_eV": {"clean": 4.29, "with_it": 5.58}, "largest_move_of_a_slab_atom_Å": 0.09, "wavenumbers_cm-1": "5 6 25 66 68 121", "structure_Å": "I1 0.00 0.00 5.36; I2 0.43 -0.03 2.33; Al(s) -0.09 -1.50 0.03; Al(s) -0.09 1.45 0.04"}, "run_times": ["a search for a fragment's poses with the learned potential PET-MAD (86 atoms): 221 s on 16 vCPUs (AMD EPYC).", "relaxations with a learned potential, and not DFT (86 atoms): 7 s on one shared H100.", "rev-vdW-DF2 relaxation of a slab, 5 runs (84 to 86 atoms): 24 to 113 s each on 16 vCPUs (AMD EPYC).", "rev-vdW-DF2 single point on a slab, with a search for lower electronic states, 3 runs (84 to 86 atoms): 22 to 315 s each on 16 vCPUs (AMD EPYC).", "r²SCAN+rVV10 single point on a slab, with a search for lower electronic states, 2 runs (84 to 86 atoms): 122 to 138 s each on 16 vCPUs (AMD EPYC).", "optB88-vdW single point on a slab, with a search for lower electronic states, 2 runs (84 to 86 atoms): 37 to 46 s each on 16 vCPUs (AMD EPYC).", "RPBE single point on a slab, with a search for lower electronic states, 2 runs (84 to 86 atoms): 27 to 40 s each on 16 vCPUs (AMD EPYC).", "rev-vdW-DF2 force constants of an adsorbate by finite differences in the DFT code (86 atoms): 163 s on 16 vCPUs (AMD EPYC)."]}